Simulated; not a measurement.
{"formula": "Lu7Te", "space_group": "Cmcm", "property": "orbital make-up of the electronic states", "method": {"name": "r²SCAN, with Löwdin's projections of the states", "program": "our DFT code", "known_error": "In our tests on 61 crystals, our DFT code and VASP agreed within 0.05 eV on a centre and 1 point on a share nine times in ten, but another choice of orbitals often changes a share by 10 to 60% of itself, and typically moves a centre by 0.1 eV, or by 0.3 for an early metal's d and 0.7 for a metal's p."}, "notes": ["Our DFT code projects the states on free atoms' orbitals, made orthogonal by Löwdin's method, and our own script averages over energy, so counts and shares are approximate.", "A shell's centre is the mean energy of the middle 80% of its filled states, over all its element's atoms, and its marks are the means around their 10% and 90% points. Its count includes its share of the bonds, so a formally empty shell has one too.", "Energies are from the Fermi level, and states are counted down to −12 eV, or −17 for Lu 5d, Te 5s and Te 5p. A shell may have gaps between its marks, so its centre is a mean and needn't be a level. Weight in a distant band can pull a mark far out, and the centre too.", "Densities of states are of both spins, and are converged to about 5%, except beside narrow peaks and in dips. Those at the Fermi level are averaged over about 0.1 eV, so beside a steep edge they take in its tail.", "The rest of the states lies in shells that aren't named, such as most elements' outer s, or in no orbital, as between the atoms. Most metals' empty p shells aren't projected on, so their neighbours' counts and shares take in part of that weight.", "The d shell of Lu is wide enough to take in part of the neighbours' states, so its weight in the filled states and at the Fermi level can be too high.", "r²SCAN puts Lu's filled 4f levels too high, so their centre is too shallow.", "These states are calculated without spin–orbit coupling, which would split Lu 4f and Te 5p."], "structure": {"cell": {"a": 3.74, "b": 12.182, "c": 19.732}, "sites": [["Lu", "4c", 0, 0.0631, 0.25], ["Lu", "8f", 0, 0.1435, 0.012], ["Lu", "8f", 0, 0.2537, 0.6445], ["Lu", "8f", 0, 0.482, 0.1082], ["Te", "4c", 0, 0.352, 0.25]], "relaxed_in": "r²SCAN", "starting_structure": "a measured one from the Crystallography Open Database"}, "values": {"filled_shells": {"Lu 5d": {"electrons_per_atom": 2.1, "centre_eV": -1.28, "lower_mark_eV": -4.0, "upper_mark_eV": -0.2}, "Lu 4f": {"electrons_per_atom": 14.0, "centre_eV": -5.07, "lower_mark_eV": -5.3, "upper_mark_eV": -4.8}, "Te 5s": {"electrons_per_atom": 1.6, "centre_eV": -12.64, "lower_mark_eV": -13.0, "upper_mark_eV": -10.5}, "Te 5p": {"electrons_per_atom": 4.3, "centre_eV": -4.41, "lower_mark_eV": -5.8, "upper_mark_eV": -1.9}}, "states_at_the_fermi_level_per_eV_per_atom": 0.99, "mean_states_per_eV_per_atom_in_ranges_from_the_fermi_level": {"−1.5 to 0 eV": 0.9, "−0.3 to 0 eV": 1.16, "0 to 0.3 eV": 0.97, "0 to 1.5 eV": 0.92}, "shares_at_the_fermi_level_percent": {"Lu 5d": 87, "Te 5p": 1, "the rest": 12}, "states_at_the_fermi_level_per_eV_per_atom_of_its_element": {"Lu 5d": 0.99, "Lu 4f": 0.002, "Te 5s": 0.009, "Te 5p": 0.075}}, "ground_state": {"method": "r²SCAN", "program": "our DFT code", "energy_above_hull_meV_per_atom": 14, "magnetic_order": "none"}, "notes_on_the_results": {"notes": ["Within 1.5 eV of the Fermi level the density of states, per eV and atom and averaged over about 0.1 eV, is highest (1.29) at the upper end of that range. Within 1.5 eV of the Fermi level it is lowest (0.53) at +0.70 eV."]}, "run_times": {"this_property": ["Our DFT code, r²SCAN single point with density of states (16 atoms, 300 k-points, 1,296-point k-mesh for the density of states): 3.1 min on 16 vCPUs (AMD EPYC)."]}}